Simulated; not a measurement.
{"formula": "Mo2Se3S", "space_group": "P3m1", "property": "point defect", "of": {"defect": "S on Se's site", "site": ["Se", "1a", 0, 0, 0.6193]}, "method": {"name": "r²SCAN+rVV10 supercell at one k-point, searched from several starting structures in PBEsol, corrected for its size, and set against HSE06's band edges", "program": "VASP 6.6.1, with our DFT code for the band edges and the permittivity, and pydefect 0.10.1 for the correction", "known_error": "This sort of defect wasn't checked systematically, but donors' levels deeper than 0.1 eV were 0.4 eV from measured ones on average, and anion vacancies' 0.6 eV; formation energies were 0.5 eV off for Schottky and Frenkel pairs, nearly all in halides, and a like calculation of neutral oxygen vacancies was 0.8 eV off."}, "notes": ["Charges from +2 to −2 were calculated, in a supercell of 54 atoms whose images lie 9.8 Å apart. There, at one mean-value k-point, away from Γ, VASP relaxed 15 defect structures with PBEsol, and then, with r²SCAN+rVV10, the best at each charge that the defect held. A relaxation stops, often at its first step in the second functional, once it is predicted to gain under 4 meV more in the first or 8 meV in the second, and that gain is counted. One that runs out of steps may have up to 50 meV left. The size correction (after Kumagai and Oba) uses a static permittivity of 6.6 to 16.1 by axis. Of three sites it is on the one that is lowest at a charge of 0, by 0.02 and 0.04 eV in PBEsol. Its other charges were started only there, and on another site its levels may differ.", "An electron that might trap itself beside it wasn't sought. Only the nearest neighbours are listed, so longer bonds may be left out."], "caution": "The crystal's structure or ground state is in some doubt; see the notes after the results.", "structure": {"cell": {"a": 3.271, "c": 12.923}, "sites": [["Mo", "1a", 0, 0, 0], ["Mo", "1b", "1/3", "2/3", 0.4902], ["Se", "1a", 0, 0, 0.361], ["Se", "1a", 0, 0, 0.6193], ["Se", "1b", "1/3", "2/3", 0.8699], ["S", "1b", "1/3", "2/3", 0.117]], "relaxed_in": "r²SCAN+rVV10", "starting_structure": "a calculated one from the Open Quantum Materials Database"}, "values": {"host_band_gap_eV": 1.22, "stable_charges": [0], "transition_levels": [], "formation_energy_with_fermi_level_at_valence_band_top_eV": {"0": -0.03}, "formation_energy_with_fermi_level_in_mid_gap_eV": -0.03, "growth_for_these_energies": {"favours_the_defect": "most", "chemical_potentials_from_elements_at_0_K_eV": {"S": -0.36, "Se": 0.0}, "in_equilibrium_with": ["the phases into which the crystal would decompose, in its place", "solid Mo₃Se₄S₂ from our own calculations"]}}, "ground_state": {"method": "r²SCAN+rVV10", "program": "our DFT code", "energy_above_hull_meV_per_atom": 7, "magnetic_order": "none"}, "notes_on_the_results": {"notes": ["Aligned by the mean electrostatic potential, HSE06's valence-band top lies 0.23 eV below r²SCAN+rVV10's, and its conduction-band bottom 0.12 eV above r²SCAN+rVV10's, whose gap is 0.86 eV with the supercell's settings. Unless it is said below, a deep level stays put while those edges move, so its depth changes by that edge's shift.", "The defect is neutral at every Fermi level, with no level in the gap.", "At a charge of 0, it has 3 Mo at 2.39 Å, where Se had 3 Mo at 2.52 Å.", "These energies put the crystal 7 meV per atom above its competing phases of other formulas, which is within the functional's error, so it is taken as level with them, which narrows the chemical potentials' range or fixes them.", "When neutral it costs about nothing, so it mixes freely with the host.", "The remaining notes are on the crystal's structure and ground state.", "At its size, the gap in r²SCAN+rVV10 is typically 20 to 40% too narrow, by our tests, and can be under half the real one."]}, "run_times": {"this_property": ["Our DFT code, r²SCAN single point, 2 runs (6 atoms): 4 s (98 k-points) and 7 s (432 k-points) on 4 vCPUs (AMD EPYC).", "Our DFT code, r²SCAN single point with band energies, 3 runs (6 atoms, 225 k-points): from 5 s (bands at 12 k-points) to 13 s (bands at 123 k-points) on 4 vCPUs (AMD EPYC), summing to 27 s.", "Our DFT code, HSE06 single point with band energies (6 atoms, 144 k-points, bands at 2 k-points): 42 s on 16 vCPUs (AMD EPYC).", "Our DFT code, HSE06 single point (6 atoms, 144 k-points): 31 s on 16 vCPUs (AMD EPYC).", "Our DFT code, r²SCAN DFPT Γ-point phonons, permittivity and Born charges with their ground state (6 atoms, 225 k-points, 225-point k-mesh for the density and further k-points of its own for the field's response): 28 s on 16 vCPUs (AMD EPYC).", "pydefect, finite-size charge corrections, 12 runs: 2 to 3 s each on 4 vCPUs (AMD EPYC), summing to 29 s.", "Its runs, timed or not, include those on the perfect crystal, and any on an element, but not those behind its hull of competing phases."]}}